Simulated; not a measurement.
{"formula": "Ga2S3", "space_group": "P6_1", "property": "point defect", "of": {"defect": "S vacancy", "site": ["S", "6a", 0.0014, 0.3457, 0.872]}, "method": {"name": "r²SCAN supercell at one k-point, searched from several starting structures in PBEsol, corrected for its size, and set against HSE06's band edges", "program": "VASP 6.6.1, with our DFT code for the band edges and the permittivity, and pydefect 0.10.1 for the correction", "known_error": "Seven anion vacancies' levels were 0.6 eV from measured ones on average; formation energies were 0.5 eV off for Schottky and Frenkel pairs, nearly all in halides, and a like calculation of neutral oxygen vacancies was 0.8 eV off."}, "notes": ["Charges from +2 to 0 were calculated, in a supercell of 90 atoms whose images lie 11.2 Å apart. There, at one mean-value k-point, away from Γ, VASP relaxed nine defect structures with PBEsol, and then, with r²SCAN, the best at each charge that the defect held. A relaxation stops, often at its first step in the second functional, once it is predicted to gain under 4 meV more in the first or 8 meV in the second, and that gain is counted. One that runs out of steps may have up to 50 meV left. The size correction (after Kumagai and Oba) uses a static permittivity of 8.5 to 10.9 by axis. Of three sites it is on the one that is lowest at a charge of +2, by 0.47 and 0.86 eV in PBEsol. Its other charges were started only there, and on another site its levels may differ.", "The remaining notes are on the crystal's structure and ground state.", "The gap in r²SCAN is typically 20 to 30% too narrow, by our tests."], "caution": "Some of these results are doubtful; see the notes after them.", "structure": {"cell": {"a": 6.477, "c": 18.14}, "sites": [["Ga", "6a", 0.0055, 0.3316, 0], ["Ga", "6a", 0.0183, 0.364, 0.6636], ["S", "6a", 0.0014, 0.3457, 0.872], ["S", "6a", 0.0149, 0.3337, 0.5363], ["S", "6a", 0.0138, 0.6744, 0.7113]], "relaxed_in": "r²SCAN", "starting_structure": "a calculated one from the Materials Cloud three-dimensional crystals database, as copied in the data set Massive Atomic Diversity"}, "values": {"host_band_gap_eV": 2.93, "stable_charges": [2, 0], "further_charges_may_be_stable": true, "transition_levels": [{"charges": "+2/0", "above_valence_band_eV": 0.92, "below_conduction_band_eV": 2.0}], "formation_energy_with_fermi_level_at_valence_band_top_eV": {"+2": -0.39, "+1": 1.03, "0": 1.46}, "formation_energy_with_fermi_level_in_mid_gap_eV": 1.46, "growth_for_these_energies": {"favours_the_defect": "most", "chemical_potentials_from_elements_at_0_K_eV": {"S": -0.95}, "in_equilibrium_with": ["solid GaS from the Materials Project"]}, "opposite_growth": {"chemical_potentials_from_elements_at_0_K_eV": {"S": 0.0}, "in_equilibrium_with": ["elemental S"], "adds_to_formation_energy_eV": 0.95}, "capture_of_a_carrier": {"charge_before": 2, "captures": "electron", "zero_phonon_line_eV": 1.51, "relaxation_energy_eV": 1.12, "mean_phonon_energy_meV": 15, "huang_rhys_factor": 75.8, "classical_barrier_to_nonradiative_capture_eV": 0.03, "emission_peak_if_radiative_eV": null, "emission_width_at_300_K_eV": null}}, "ground_state": {"method": "r²SCAN", "program": "our DFT code", "energy_above_hull_meV_per_atom": 0, "magnetic_order": "none"}, "notes_on_the_results": {"notes": ["Aligned by the mean electrostatic potential, HSE06's valence-band top lies 0.42 eV below r²SCAN's, and its conduction-band bottom 0.20 eV above r²SCAN's, whose gap is 2.31 eV with the supercell's settings. Unless it is said below, a deep level stays put while those edges move, so its depth changes by that edge's shift.", "The level (+2/0) takes more than one electron at once (negative U), and there the charge +1 lies 0.50 eV higher.", "At a charge of +2, one Ga atom nearby moves 1.2 Å away from the site, and then has 4 S at 2.18 to 2.48 Å, while 2 other Ga atoms move 0.7 to 1.1 Å away from the site. At a charge of 0, one Ga atom nearby moves 1.1 Å away from the site, and then has 4 S at 2.17 to 2.39 Å, while one other Ga atom moves 0.7 Å towards the site.", "At a charge of +2 the defect can capture an electron from the conduction-band bottom, which frees 1.51 eV. The atoms then move, by 6.9 amu^½ Å in mass-weighted distance, and give 1.12 eV to phonons, so the emission peaks at 0.39 eV. Of that relaxation, 0.10 eV is the correction for the cell's size, mostly for the ions' polarisation beyond it. The motion and its forces are only those within the cell. By the forces that set off that motion, the phonons' mean energy is 15 meV, and so the Huang–Rhys factor is 76. That makes the band 0.30 eV wide at half its height in the cold, and 0.57 eV at 300 K. The two states' parabolas cross 0.03 eV up, which is the classical barrier to capture without light. Any error in HSE06's gap passes into these energies. This capture is at the level (+2/+1), 1.42 eV above the valence-band top and 1.51 eV below the conduction-band bottom. That isn't among the levels above, since the state at a charge of +1 misses being stable by 0.50 eV where it comes nearest. In that state, with one unpaired electron and 56% of the atoms' spin on one Ga, one Ga atom nearby moves 1.1 Å away from the site, and then has 4 S at 2.18 to 2.49 Å, while one other Ga atom moves 1.0 Å away from the site. Stiff modes rule the phonons' mean energy, so the Huang–Rhys factor is a lower bound. By these energies so much of what the capture frees goes to phonons that it would hardly give light, so its peak and width are only for information. In our tests in GaN, this method's emission peaks were 0.15 to 0.9 eV too low.", "No run was made at a negative charge, since the search stops where PBEsol shows no level of the defect's own for more electrons, so such a state isn't ruled out.", "With the Fermi level at the conduction-band bottom, Ga on S's site and a distant vacancy of Ga together cost 0.9 eV less, so there this vacancy may turn into such a pair. A separate search, for the crystal's doping limits or its neutral vacancies, which our DFT code relaxed from a learned potential's guesses, found this defect lower, with a formation energy at the valence-band top of 0.70 eV at a charge of 0, 3.15 eV at −1 and 5.69 eV at −2, though perhaps on another site. So a stable charge or a level may be missing or wrong here.", "With the Fermi level less than 0.19 eV above the valence-band top its energy is below zero, so it would form until it had pushed the Fermi level back.", "Only the nearest neighbours are listed, so longer bonds may be left out. HSE06 often makes so wide a gap too narrow, by a few tenths of an eV or, in the widest, by over 2 eV, so levels may lie further from one edge or both than is given, and one just inside the true gap may be missed. The edges' error also passes into the formation energies of charged states, and of those with a shallow or localised carrier."]}, "run_times": {"this_property": ["Our DFT code, r²SCAN single point (30 atoms, 32 k-points): 25 s on 4 vCPUs (AMD EPYC).", "Our DFT code, HSE06 single point with band energies (30 atoms, 32 k-points, bands at 2 k-points): 3.2 min on 32 vCPUs (AMD EPYC).", "Our DFT code, r²SCAN single point with band energies (30 atoms, 50 k-points, bands at 4 k-points): 13 s on 16 vCPUs (AMD EPYC).", "Our DFT code, r²SCAN DFPT Γ-point phonons, permittivity and Born charges with their ground state (30 atoms, 50 k-points, further k-points of its own for the field's response): 4.8 min on 16 vCPUs (AMD EPYC).", "pydefect, finite-size charge corrections, 10 runs: 2 to 3 s each on 4 vCPUs, summing to 24 s.", "Its runs, timed or not, include those on the perfect crystal, and any on an element, but not those behind its hull of competing phases."]}}